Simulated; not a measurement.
{"formula": "CrH2", "space_group": "I4/mmm", "property": "Raman spectrum", "method": {"name": "harmonic modes at Γ, from force constants by displacements in r²SCAN", "program": "The DFT code, with our own scripts for the modes and their symmetries", "known_error": "In our tests on 8 metals, half of 23 measured Raman lines were met within 2.1%, but three were 13 to 15% off."}, "notes": ["The lines' areas aren't calculated.", "Scattering by magnons is left out.", "The k-points can move a metal's low modes far: in our tests a denser mesh raised one by half in one metal, and made a large imaginary one real in another.", "The remaining notes are on the crystal's structure and ground state.", "r²SCAN can give a metal moments that are too large, or that the real one lacks, and can choose the wrong order."], "caution": "Some of these results are doubtful; see the notes after them.", "structure": {"cell": {"a": 3.12, "c": 4.142}, "sites": [["Cr", "2a", 0, 0, 0], ["H", "4d", 0, 0.5, 0.25]], "relaxed_in": "r²SCAN", "starting_structure": "a calculated one from the Materials Project"}, "values": {"lines_allowed_by_symmetry": 2, "strongest_line_cm-1": null, "strongest_line_percent_of_area": null, "strongest_line_efficiency_1e-9_per_cm_per_sr": null, "total_efficiency_1e-9_per_cm_per_sr": null, "lines": [{"frequency_cm-1": 1030, "symmetry": "B1g", "kinetic_energy_and_motion": "H 100%"}, {"frequency_cm-1": 1161, "symmetry": "Eg", "kinetic_energy_and_motion": "H 100%"}], "optical_modes_by_where_symmetry_allows_them": {"Raman": "B1g + Eg", "infrared": "A2u + Eu"}}, "ground_state": {"method": "r²SCAN", "program": "dft", "energy_above_hull_meV_per_atom": 0, "magnetic_order": "antiferromagnetic"}, "notes_on_the_results": {"notes": ["In r²SCAN the crystal has no gap, so any laser would be in resonance.", "A separate calculation of its harmonic spectrum, by frozen waves, found no imaginary mode at its own wavevectors.", "The remaining notes are on the crystal's structure and ground state.", "The crystal's relaxation began in space group Fm-3m with 3 atoms in the primitive cell, and didn't keep that symmetry.", "Against the structure on which the magnetic orders were first compared, the lowest one's relaxation strains the crystal by up to 4.6%."]}, "run_times": {"this_property": ["r²SCAN finite-difference Γ-point phonons with their ground state (6 atoms, 2,048 k-points, spin-polarised): 70 s on 16 vCPUs (Intel Xeon)."]}}